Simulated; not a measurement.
{"formula": "MgFeGa4O8", "space_group": "Cm", "property": "effective masses", "method": {"name": "r²SCAN+U without spin–orbit coupling or phonons, as the bare bands' conductivity masses, averaged over each edge's carriers at 300 K", "program": "The DFT code and BoltzTraP2 26.3.1"}, "notes": ["A carrier's mass is the harmonic mean over directions.", "The distance to the next band is the least at one k-point, among the states within 0.1 eV of the edge.", "The moments are held in their order, which a real crystal may have lost at 300 K. Another order, even of nearly the same energy, can halve or double a heavy mass.", "Values are capped at 50 mₑ. A heavier mass is only rough, and the interpolation's noise can make it far too light.", "These masses can depend strongly on the U, and with the same U two codes differed by a quarter in one of our tests. Real carriers in such a crystal may hop as small polarons, which are left out.", "The remaining notes are on the crystal's structure and ground state.", "In our tests on oxides, the gap in r²SCAN with a U missed measured ones by 0.5 eV on average, and was about as often too wide as too narrow.", "r²SCAN+U can choose the wrong magnetic order, or give one to a crystal that really has none.", "With a U, an order of the d orbitals can distort a crystal far more than it really does."], "caution": "Some of these results are doubtful; see the notes after them.", "values": {"electron_mass_mₑ": 0.28, "electron_masses_by_direction_mₑ": {"at 6° from the normal to the ab plane": 0.27, "across that direction": 0.28}, "electron_density_of_states_mass_mₑ": 0.28, "effective_density_of_conduction_states_at_300_K_per_cm3": 3.6e+18, "distance_to_the_next_conduction_band_of_its_spin_eV": 2.27, "hole_mass_mₑ": 22, "hole_masses_by_direction_mₑ": {"along a": 9.4, "along b": 31, "normal to the ab plane": "over 50"}, "hole_density_of_states_mass_mₑ": 17, "effective_density_of_valence_states_at_300_K_per_cm3": 1.8e+21, "distance_to_the_next_valence_band_of_its_spin_eV": 0.79}, "structure": {"cell": {"a": 10.239, "b": 5.908, "c": 5.887, "beta": 124.94}, "sites": [["Mg", "2a", 0, 0, 0], ["Fe", "2a", 0.377, 0, 0.1314], ["Ga", "2a", 0.3757, 0, 0.6394], ["Ga", "2a", 0.7585, 0, 0.2763], ["Ga", "4b", 0.1313, 0.2439, 0.6383], ["O", "2a", 0.1277, 0, 0.8536], ["O", "2a", 0.1382, 0, 0.4096], ["O", "2a", 0.6228, 0, 0.8728], ["O", "2a", 0.6301, 0, 0.4102], ["O", "4b", 0.3627, 0.2349, 0.8576], ["O", "4b", 0.3898, 0.2407, 0.407]], "relaxed_in": "r²SCAN+U (U = 2.5 eV on Fe)", "starting_structure": "a calculated one from the Alexandria database"}, "ground_state": {"method": "r²SCAN+U", "program": "dft", "energy_above_hull_meV_per_atom": 46, "magnetic_order": "antiferromagnetic"}, "notes_on_the_results": {"notes": ["Holes: 9.44 mₑ along a, 31.0 along b and 2300 normal to the ab plane, with a harmonic mean of 21.6. Their density-of-states mass, with all bands and valleys, is 17.1 mₑ. At the edge's own wavevector, the next band of its spin lies 0.96 eV lower. Among the states within 0.1 eV of the edge, that vertical distance falls to about 0.79 eV.", "The gap of these bands, 0.50 eV, is well under HSE06's, 1.01, but HSE06 can overstate the gaps of such compounds, so either may be the nearer.", "The real crystal may be a metal, without these band edges.", "The magnetic cell is twice as large as the crystal's primitive cell. That folds the bands, so the next band can be the same one, brought from another wavevector.", "The remaining notes are on the crystal's structure and ground state.", "The crystal's structure is within 0.1 Å of space group R3m.", "The crystal's relaxation began in space group R3m with 14 atoms in the primitive cell, and didn't keep that symmetry."], "on_the_method": {"known_error": "We have no test on magnets or on bands as narrow as its holes', whose masses depend strongly on the functional and the U, and whose real carriers often hop as small polarons."}}, "run_times": {"this_property": ["r²SCAN+U single point with band energies, 7 runs (28 atoms, 160 k-points, spin-polarised): from 24 s (bands at 1 k-point) to 3.5 min (bands at 320 k-points) on 16 vCPUs (AMD EPYC), summing to 11 min.", "BoltzTraP2, band interpolation and Boltzmann transport (28 atoms, 4 bands, 341 irreducible k-points): 21 s on 4 vCPUs (AMD EPYC).", "Together these used 3.0 vCPU-hours."]}}